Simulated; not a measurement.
{"formula": "TlSrVS4", "space_group": "P2_1/m", "property": "band gap", "method": {"name": "HSE06, without phonons or spin–orbit coupling, but for the values that name the coupling", "program": "dft", "known_error": "We have no test on such crystals, and in our tests on other compounds of early transition metals HSE06 was usually wider than the measured gap, mostly an edge of absorption, by 0.4 to 1.0 eV."}, "notes": ["HSE06's band edges were sought on its k-mesh, at points where the ground state's bands lie at or near their edges, and where its own levels pointed to a narrower gap. So a place that symmetry doesn't fix is usually taken from those bands, and is only rough.", "The change that spin–orbit coupling makes to the gap is from HSE06 made self-consistent with it.", "Coordinates of k are in the reciprocal axes of the conventional cell."], "structure": {"cell": {"a": 6.704, "b": 6.593, "c": 8.633, "beta": 107.83}, "sites": [["Tl", "2e", 0.215, 0.25, 0.4307], ["Sr", "2e", 0.2661, 0.25, 0.9532], ["V", "2e", 0.6996, 0.25, 0.804], ["S", "2e", 0.8748, 0.25, 0.058], ["S", "2e", 0.899, 0.25, 0.6525], ["S", "4f", 0.5069, 0.0055, 0.2492]], "relaxed_in": "r²SCAN+rVV10", "starting_structure": "a calculated one from the Alexandria database"}, "values": {"band_gap_eV": 2.36, "gap_type": "indirect", "valence_top_at": "near k = (0.27, 0, −0.03)", "conduction_bottom_at": "Γ", "least_direct_gap_eV": 2.39, "least_direct_gap_at": "Γ", "band_gap_with_spin_orbit_eV": 2.35, "gap_type_with_spin_orbit": "indirect, but nearly direct", "least_direct_gap_with_spin_orbit_eV": 2.38}, "ground_state": {"method": "r²SCAN+rVV10", "program": "dft", "energy_above_hull_meV_per_atom": 0, "band_gap_eV": 1.66, "band_gap_with_spin_orbit_eV": 1.65, "magnetic_order": "none"}, "notes_on_the_results": {"notes": ["At their nearest, the two edges' k-points lie 0.26 Å⁻¹ apart."]}, "run_times": {"this_property": ["HSE06 single point with band energies, 2 runs (14 atoms): 7 s (12 k-points, bands at 1 k-point) and 10 s (24 k-points, bands at 5 k-points) on 16 vCPUs (AMD EPYC).", "HSE06+SOC single point with band energies (14 atoms, 12 k-points, bands at 1 k-point): 1.8 min on 16 vCPUs (Intel Xeon).", "Together these used 33 vCPU-minutes."]}}